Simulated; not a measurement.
{"formula": "HgZn3Te4", "space_group": "Pmn2_1", "property": "point defect", "of": {"defect": "Al on Zn's site", "site": ["Zn", "2a", 0, 0.8273, 0.4953]}, "method": {"name": "HSE06 supercell at one k-point, with the atoms held where r²SCAN+rVV10 left them after a search in PBEsol, and corrected for its size", "program": "VASP 6.6.1, with our DFT code for the band gap and the permittivities, and pydefect 0.10.1 for the correction", "known_error": "Twenty donors' levels were 0.13 eV from measured ones on average, but the eight deeper than 0.1 eV were 0.3 off and the worst 1.2."}, "notes": ["Charges from +1 to −1 were calculated, in a supercell of 48 atoms whose images lie 10.4 Å apart. There, at one mean-value k-point, away from Γ, VASP relaxed twelve defect structures with PBEsol, and then, with r²SCAN+rVV10, the best at each charge that the defect held. A relaxation stops, often at its first step in the second functional, once it is predicted to gain under 4 meV more in the first or 8 meV in the second, and that gain is counted. One that runs out of steps may have up to 50 meV left. The size correction (after Kumagai and Oba) uses a static permittivity of 11.6 to 12.3 by axis. Of two sites it is on the one that is lowest at a charge of +1, by 0.01 eV in PBEsol. Its other charges were started only there, and on another site its levels may differ.", "Only the nearest neighbours are listed, so longer bonds may be left out.", "The remaining notes are on the crystal's structure and ground state.", "Without spin–orbit coupling, a narrow gap in r²SCAN+rVV10 of a compound of Sb, Te, Hg or Tl can be too wide as well as too narrow.", "With spin–orbit coupling a gap in r²SCAN+rVV10 is usually too narrow, so it needn't be nearer the real one than the gap without."], "caution": "Some of these results are doubtful; see the notes after them.", "values": {"host_band_gap_eV": 1.64, "stable_charges": [1, 0, -1], "transition_levels": [{"charges": "+1/0", "above_valence_band_eV": 1.63, "below_conduction_band_eV": 0.01, "kind": "shallow donor"}, {"charges": "0/-1", "above_valence_band_eV": 1.63, "below_conduction_band_eV": 0.01}]}, "structure": {"cell": {"a": 8.719, "b": 7.549, "c": 7.193}, "sites": [["Hg", "2a", 0, 0.1658, 0], ["Zn", "2a", 0, 0.8273, 0.4953], ["Zn", "4b", 0.2496, 0.335, 0.4935], ["Te", "2a", 0, 0.1617, 0.3906], ["Te", "2a", 0, 0.8155, 0.8617], ["Te", "4b", 0.2388, 0.6594, 0.3604]], "relaxed_in": "r²SCAN+rVV10", "starting_structure": "a calculated one from the Alexandria database"}, "ground_state": {"method": "r²SCAN+rVV10", "program": "our DFT code", "energy_above_hull_meV_per_atom": 9, "magnetic_order": "none"}, "notes_on_the_results": {"notes": ["VASP then ran HSE06 on three of the defect's structures and on the perfect cell, with the atoms held. Those are the states that were stable in r²SCAN or might become so, and the hybrid hasn't tested any other charge. The valence-band top is the perfect cell's highest level, moved by r²SCAN's step from its k-point to the true top, and the gap of 1.6 eV is HSE06's by our DFT code. These values leave out spin–orbit coupling, which narrows the ground state's gap by 0.25 eV.", "As the Fermi level rises through the gap, the defect's charge goes from +1 to 0, then −1. (+1/0) is shallow: no deeper state of its electron was found, and a hydrogen-like model with a calculated band mass of 0.11 free-electron masses binds it by roughly 0.01 eV. (0/−1) lies 1.63 eV above the valence-band top and 0.01 eV below the conduction-band bottom.", "Counting from the valence-band top, the study from r²SCAN+rVV10's energies, in the same gap, has (+1/−1) at 1.44 eV.", "At a charge of +1, it has 4 Te at 2.63 to 2.66 Å, where Zn had 4 Te at 2.63 Å. At a charge of −1, it has 1 Hg at 2.63 Å and 4 Te at 2.65 to 2.77 Å, where Zn had 4 Te at 2.63 Å, and lies 0.3 Å off the site, and one Hg atom has moved 2.1 Å towards the defect's site.", "At a charge of −1 the extra electrons spread widely from each of the search's usual starting structures that settled in PBEsol, whose conduction band lies too low. So four distorted starting structures were relaxed again at a k-point where that band lies 0.34 eV higher. The lowest structure that kept those electrons localised was relaxed in r²SCAN+rVV10 at the usual k-point, and kept them there too.", "A shallow level's depth isn't the hybrid's own, since the model takes its mass and permittivity from the study in r²SCAN. The level (0/−1) lies so near the conduction-band bottom that the charge −1 may not be stable."]}, "run_times": {"this_property": ["Our DFT code, r²SCAN single point, 2 runs (16 atoms): 12 s (24 k-points) and 52 s (96 k-points) on 4 vCPUs.", "Our DFT code, r²SCAN single point with band energies (16 atoms, 24 k-points, bands at 54 k-points): 18 s on 16 vCPUs (AMD EPYC).", "Our DFT code, r²SCAN single point with band energies, 2 runs (16 atoms): 21 s (54 k-points, bands at 4 k-points) and 34 s (24 k-points, bands at 9 k-points) on 4 vCPUs.", "Our DFT code, HSE06 single point with band energies (16 atoms, 36 k-points, bands at 2 k-points): 2.8 min on 32 vCPUs (AMD EPYC).", "Our DFT code, r²SCAN DFPT Γ-point phonons, permittivity and Born charges with their ground state (16 atoms, 48 k-points, 180-point k-mesh for the density and further k-points of its own for the field's response): 13 min on 16 vCPUs (Intel Xeon).", "pydefect, finite-size charge corrections, 14 runs: 2 to 3 s each on 4 vCPUs (AMD EPYC), summing to 36 s.", "Its runs, timed or not, include those on the perfect crystal, and the semilocal search for the defect's structures."]}}